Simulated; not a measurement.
{"formula": "Rb2AgPS4", "space_group": "P-1", "property": "band gap under pressure", "method": {"name": "r²SCAN+rVV10, from cells of slightly less and more volume with the shape and atoms relaxed, at 0 K", "program": "dft", "known_error": "In our tests of r²SCAN on nine mostly stiff crystals without moments, the gap's dE/d ln V was on average 1.0 eV from the measured one and its dE/dP 7 meV per GPa, though a soft crystal's error per GPa can be many times that."}, "notes": ["The remaining notes are on the crystal's structure and ground state.", "r²SCAN+rVV10 puts Cu's and Ag's filled d levels too high, so such a compound's gap is typically 0.6 to 1.1 eV too narrow, and can close."], "caution": "Some of these results are doubtful; see the notes after them.", "structure": {"cell": {"a": 6.608, "b": 6.846, "c": 10.895, "alpha": 95.13, "beta": 107.68, "gamma": 111.35}, "sites": [["Rb", "2i", 0.0587, 0.0204, 0.3102], ["Rb", "2i", 0.3487, 0.7309, 0.1023], ["Ag", "2i", 0.2845, 0.5911, 0.4147], ["P", "2i", 0.3668, 0.6441, 0.7338], ["S", "2i", 0.0732, 0.5599, 0.7841], ["S", "2i", 0.3419, 0.3689, 0.6233], ["S", "2i", 0.3439, 0.2305, 0.0989], ["S", "2i", 0.374, 0.8687, 0.62]], "relaxed_in": "r²SCAN+rVV10", "starting_structure": "a calculated one from the Materials Project"}, "values": {"gap_slope_with_pressure_meV_per_GPa": null, "gap_slope_with_log_volume_eV": null, "least_direct_gap_slope_with_log_volume_eV": null, "hydrostatic_bulk_modulus_GPa": 21.6}, "ground_state": {"method": "r²SCAN+rVV10", "program": "dft", "energy_above_hull_meV_per_atom": 0, "band_gap_eV": 2.68, "magnetic_order": "none"}, "notes_on_the_results": {"notes": ["With 2% less and more volume (steps of 0.02 in ln V), and the shape and atoms relaxed, the pressure changes by +0.45 and −0.41 GPa, which is a bulk modulus of 21.6 GPa. Each 1% of volume changes a by 0.29%, b by 0.30% and c by 0.29%, and the angles too.", "The r²SCAN+rVV10 gap changes by −9 meV when squeezed and by −17 meV when stretched. Those make no single slope. The squeezed side alone gives a dE/d ln V of 0.45 eV and the stretched side −0.86, and neither counts as a result.", "The least direct gap changes by −32 meV when squeezed and by +2 meV when stretched. Those make no single slope. The squeezed side alone gives a dE/d ln V of 1.62 eV and the stretched side 0.12, and neither counts as a result."]}, "run_times": {"this_property": ["r²SCAN+rVV10 relaxation in a fixed cell, 11 runs (16 atoms, 90 k-points): from 15 s (1 step) to 58 s (7 steps) on 16 vCPUs (AMD EPYC), summing to 6.4 min.", "r²SCAN+rVV10 single point with band energies, 3 runs (16 atoms, 24 k-points, bands at 77 k-points): 13 to 16 s each on 16 vCPUs (AMD EPYC), summing to 43 s.", "Together these used 1.9 vCPU-hours."]}}